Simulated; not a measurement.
{"formula": "K4ZnU3N8", "space_group": "R-3m", "property": "Bader charges", "method": {"name": "r²SCAN, with Bader's analysis of the density", "program": "our DFT code", "known_error": "In our tests on over 100 crystals, our DFT code's and VASP's mean charges of an element differed by 0.01 e in the median, and by about 0.3 e at most, in perchlorates, where our DFT code's match a calculation with all the electrons."}, "notes": ["A Bader charge is not an oxidation state: in a salt it's usually smaller, and in an alloy it also counts how the atoms share the space.", "Our own script averages the atoms' charges, and gives any maximum of the density on a bond between two like atoms of a non-metal or metalloid to those atoms.", "The values leave out spin–orbit coupling.", "The remaining notes are on the crystal's structure and ground state.", "In our tests against measurement, r²SCAN bound U₂N₃ too strongly, by 0.12 to 0.15 eV per atom, though it had UN's formation energy right.", "The gap in r²SCAN is typically 20 to 30% too narrow, by our tests.", "With spin–orbit coupling a gap in r²SCAN is usually too narrow, so it needn't be nearer the real one than the gap without."], "structure": {"cell": {"a": 6.895, "c": 18.954}, "sites": [["K", "3a", 0, 0, 0], ["K", "9e", 0.5, 0, 0], ["Zn", "3b", 0, 0, 0.5], ["U", "9d", 0.5, 0, 0.5], ["N", "6c", 0, 0, 0.2219], ["N", "18h", 0.1526, 0.8474, 0.112]], "relaxed_in": "r²SCAN", "starting_structure": "a calculated one from the Alexandria database"}, "values": {"mean_charges_e": {"K": 0.78, "Zn": 1.13, "U": 2.49, "N": -1.47}, "mean_basin_volumes_Å3": {"K": 19.0, "Zn": 12.5, "U": 15.7, "N": 15.6}}, "ground_state": {"method": "r²SCAN", "program": "our DFT code", "energy_above_hull_meV_per_atom": 69, "magnetic_order": "none"}, "run_times": {"this_property": ["Our DFT code, r²SCAN single point with Bader charges (16 atoms, 196 k-points): 52 s on 4 vCPUs (Intel Xeon)."]}}